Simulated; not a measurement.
{"formula": "LiSiON", "space_group": "Pca2_1", "property": "phonon spectrum", "method": {"name": "harmonic phonons by finite displacements in r²SCAN", "program": "The DFT code for the forces and phonopy 4.13 for the interpolation, with our own scripts for the force constants and sums", "known_error": "In our tests of r²SCAN on insulators without moments, the highest optical frequency at Γ, without any longitudinal shift, was typically 1.3% from the measured one (91 crystals) and the entropy at 298 K 1.2% (62), with nine in ten within about 6 and 4%, but one soft polar mode was 30% too low."}, "notes": ["The force constants are from frozen waves at 10 distinct wavevectors, on a superlattice that is at least 12 Å across.", "The LO–TO splitting is from Born charges and ε∞ found by perturbation theory with r²SCAN.", "The optical frequencies at Γ are without the shift of the longitudinal modes.", "The sums over the modes are given whether or not the crystal survives to each temperature, and leave out anharmonicity and thermal expansion.", "An instability between the calculated wavevectors could be missed, as could a weak one to a uniform strain.", "The Debye temperature is that of a Debye spectrum with the same mean frequency, and can lie far from the usual one, which rests on the sound waves.", "The dispersion's lines are in the reciprocal axes of the conventional cell, and run from Γ up to the wave that doubles the primitive cell. A point with * is interpolated, which is least sure for the lowest branches, and can make a real mode imaginary. At ζ = 0 the longitudinal modes have their shift for that direction.", "Wavevectors q are in the reciprocal axes of the conventional cell.", "The remaining notes are on the crystal's structure and ground state.", "The gap in r²SCAN is typically 20 to 30% too narrow, by our tests."], "structure": {"cell": {"a": 5.186, "b": 6.348, "c": 4.747}, "sites": [["Li", "4a", 0.0979, 0.1132, 0], ["Si", "4a", 0.0809, 0.6207, 0.0132], ["O", "4a", 0.0397, 0.1555, 0.5942], ["N", "4a", 0.1088, 0.5855, 0.6493]], "relaxed_in": "r²SCAN", "starting_structure": "a calculated one from the Materials Project"}, "values": {"has_imaginary_modes": false, "highest_frequency_cm-1": 1111, "optical_frequencies_at_gamma_cm-1": [206, 230, 242, 250, 276, 279, 298, 317, 324, 337, 354, 360, 365, 384, 398, 404, 423, 426, 429, 457, 461, 462, 471, 478, 481, 513, 518, 537, 563, 624, 632, 632, 688, 834, 849, 861, 874, 875, 907, 920, 947, 974, 978, 979, 1051], "highest_longitudinal_frequency_at_gamma_cm-1": 1111, "frequencies_at_zone_boundary_cm-1": {"q = (0, 1/2, 0)": [98, 105, 159, 194, 211, 236, 262, 270, 275, 291, 311, 334, 337, 340, 348, 373, 381, 383, 409, 424, 439, 450, 452, 458, 459, 479, 481, 506, 516, 523, 562, 578, 610, 629, 642, 683, 834, 849, 862, 874, 875, 908, 921, 943, 973, 983, 1069, 1099], "q = (1/2, 0, 0)": [155, 155, 190, 190, 211, 211, 270, 270, 290, 290, 316, 316, 325, 325, 366, 366, 369, 369, 409, 409, 418, 418, 450, 450, 472, 472, 501, 501, 550, 550, 560, 560, 585, 585, 686, 686, 848, 848, 880, 880, 905, 905, 951, 951, 1011, 1011, 1032, 1032], "q = (1/2, 1/2, 0)": [160, 160, 203, 203, 236, 236, 246, 246, 290, 290, 309, 309, 313, 313, 356, 356, 386, 386, 418, 418, 443, 443, 458, 458, 481, 481, 500, 500, 528, 528, 556, 556, 565, 565, 684, 684, 847, 847, 879, 879, 904, 904, 947, 947, 1016, 1016, 1037, 1037], "q = (0, 0, 1/2)": [163, 163, 181, 181, 218, 218, 227, 227, 283, 283, 319, 319, 331, 331, 337, 337, 384, 384, 399, 399, 451, 451, 455, 455, 476, 476, 478, 478, 533, 533, 590, 590, 597, 597, 722, 722, 842, 842, 855, 855, 921, 921, 982, 982, 991, 991, 1021, 1021], "q = (0, 1/2, 1/2)": [164, 164, 166, 166, 236, 236, 247, 247, 272, 272, 285, 285, 323, 323, 380, 380, 386, 386, 407, 407, 436, 436, 471, 471, 473, 473, 492, 492, 542, 542, 562, 562, 582, 582, 724, 724, 843, 843, 855, 855, 919, 919, 954, 954, 1019, 1019, 1027, 1027], "q = (1/2, 1/2, 1/2)": [179, 179, 179, 179, 238, 238, 238, 238, 289, 289, 289, 289, 353, 353, 353, 353, 410, 410, 410, 410, 430, 430, 430, 430, 475, 475, 475, 475, 539, 539, 539, 539, 664, 664, 664, 664, 850, 850, 850, 850, 966, 966, 966, 966, 1005, 1005, 1005, 1005], "q = (1/2, 0, 1/2)": [211, 211, 211, 211, 231, 231, 231, 231, 293, 293, 293, 293, 334, 334, 334, 334, 381, 381, 381, 381, 430, 430, 430, 430, 474, 474, 474, 474, 559, 559, 559, 559, 671, 671, 671, 671, 850, 850, 850, 850, 961, 961, 961, 961, 1006, 1006, 1006, 1006]}, "dispersion_cm-1": {"(ζ, 0, 0)": {"ζ = 0": [0, 0, 0, 207, 230, 242, 250, 276, 279, 302, 317, 324, 337, 354, 363, 365, 384, 404, 410, 423, 426, 429, 457, 462, 465, 471, 481, 513, 518, 518, 537, 586, 624, 631, 632, 688, 834, 861, 874, 875, 907, 920, 942, 947, 978, 979, 1051, 1073], "ζ = 1/4*": [82, 102, 146, 203, 228, 237, 253, 258, 284, 296, 299, 336, 342, 349, 355, 356, 374, 395, 401, 418, 425, 434, 442, 457, 464, 485, 487, 497, 520, 541, 559, 582, 590, 606, 671, 685, 840, 858, 870, 882, 905, 910, 944, 962, 983, 994, 1038, 1062], "ζ = 1/2": [155, 155, 190, 190, 211, 211, 270, 270, 290, 290, 316, 316, 325, 325, 366, 366, 369, 369, 409, 409, 418, 418, 450, 450, 472, 472, 501, 501, 550, 550, 560, 560, 585, 585, 686, 686, 848, 848, 880, 880, 905, 905, 951, 951, 1011, 1011, 1032, 1032]}, "(0, ζ, 0)": {"ζ = 0": [0, 0, 0, 206, 230, 242, 250, 276, 281, 298, 317, 324, 346, 354, 360, 367, 384, 398, 404, 423, 429, 444, 460, 461, 462, 471, 478, 513, 518, 523, 537, 563, 627, 631, 660, 688, 834, 849, 861, 874, 877, 907, 920, 947, 974, 979, 1051, 1111], "ζ = 1/4*": [64, 66, 101, 211, 222, 246, 249, 255, 288, 304, 313, 338, 339, 344, 354, 361, 388, 392, 403, 425, 431, 448, 451, 459, 461, 478, 483, 507, 516, 528, 550, 563, 623, 630, 651, 685, 834, 849, 861, 874, 876, 908, 921, 945, 973, 981, 1059, 1106], "ζ = 1/2": [98, 105, 159, 194, 211, 236, 262, 270, 275, 291, 311, 334, 337, 340, 348, 373, 381, 383, 409, 424, 439, 450, 452, 458, 459, 479, 481, 506, 516, 523, 562, 578, 610, 629, 642, 683, 834, 849, 862, 874, 875, 908, 921, 943, 973, 983, 1069, 1099]}, "(0, 0, ζ)": {"ζ = 0": [0, 0, 0, 206, 236, 242, 252, 276, 279, 298, 317, 337, 339, 354, 360, 365, 385, 398, 413, 423, 426, 457, 460, 461, 462, 471, 478, 481, 514, 537, 553, 563, 624, 631, 632, 688, 849, 861, 874, 875, 907, 920, 947, 974, 978, 979, 1007, 1083], "ζ = 1/4*": [90, 103, 165, 213, 223, 224, 237, 262, 263, 296, 315, 326, 328, 342, 343, 353, 363, 398, 411, 414, 444, 450, 452, 464, 469, 473, 474, 492, 520, 548, 560, 560, 619, 645, 681, 681, 850, 857, 860, 860, 918, 936, 945, 980, 985, 987, 999, 1068], "ζ = 1/2": [163, 163, 181, 181, 218, 218, 227, 227, 283, 283, 319, 319, 331, 331, 337, 337, 384, 384, 399, 399, 451, 451, 455, 455, 476, 476, 478, 478, 533, 533, 590, 590, 597, 597, 722, 722, 842, 842, 855, 855, 921, 921, 982, 982, 991, 991, 1021, 1021]}}, "density_of_states": {"bin_width_cm-1": 100, "percent_of_modes": [1, 6, 15, 16, 20, 10, 6, 1, 9, 11, 6, 0]}, "mean_frequency_cm-1": 531, "mean_frequency_by_element_cm-1": {"Li": 408, "Si": 554, "O": 480, "N": 683}, "debye_temperature_of_the_mean_frequency_K": 1019, "widest_gap_cm-1": 110, "branch_groups": [{"branches": 36, "range_cm-1": [0, 724], "kinetic_energy_percent": {"Li": 33, "O": 26, "Si": 25, "N": 15}}, {"branches": 12, "range_cm-1": [834, 1111], "kinetic_energy_percent": {"N": 54, "Si": 25, "O": 21}}], "zero_point_energy_meV_per_atom": 98.8, "vibrational_free_energy_meV_per_atom": {"50 K": 99, "100 K": 98, "200 K": 95, "298 K": 86, "600 K": 29, "1000 K": -98}, "vibrational_entropy_J_per_K_mol_atoms": {"50 K": 0.2, "100 K": 1.4, "200 K": 6.2, "298 K": 11.3, "600 K": 24.3, "1000 K": 35.9}, "isochoric_heat_capacity_J_per_K_mol_atoms": {"50 K": 0.6, "100 K": 3.6, "200 K": 10.5, "298 K": 15.2, "600 K": 21.4, "1000 K": 23.5}, "isochoric_specific_heat_at_298_K_J_per_g_K": 0.934, "mean_on_site_force_constant_N_per_m": {"Li": 74, "Si": 638, "O": 296, "N": 443}, "rms_displacement_along_one_axis_at_298_K_Å": {"Li": 0.105, "Si": 0.057, "O": 0.078, "N": 0.064}, "rms_displacement_along_one_axis_at_0_K_Å": {"Li": 0.082, "Si": 0.039, "O": 0.056, "N": 0.048}, "rms_displacement_by_axis_at_298_K_Å": {"Li": {"a": 0.103, "b": 0.1, "c": 0.113}, "Si": {"a": 0.055, "b": 0.06, "c": 0.054}, "O": {"a": 0.081, "b": 0.067, "c": 0.085}, "N": {"a": 0.061, "b": 0.074, "c": 0.057}}}, "ground_state": {"method": "r²SCAN", "program": "dft", "energy_above_hull_meV_per_atom": 0, "magnetic_order": "none"}, "notes_on_the_results": {"notes": ["The zone's boundary is listed only where a wave doubles the cell. The softest mode there has 54% of its kinetic energy on Si, 30% on N and 14% on O, and moves the atoms mostly along a."]}, "run_times": {"this_property": ["r²SCAN single point, 25 runs (16 atoms, 64 k-points): 10 to 19 s each on 4 vCPUs (AMD EPYC), summing to 5.6 min.", "r²SCAN single point, 132 runs: from 5 s (32 atoms, 32 k-points) to 25 s (64 atoms, 16 k-points) on 16 vCPUs (AMD EPYC), summing to 25 min.", "r²SCAN DFPT permittivity and Born charges with their ground state (16 atoms, 72 k-points, further k-points of its own for the field's response): 31 s on 4 vCPUs (Intel Xeon Platinum 8488C).", "phonopy, phonon spectrum and thermal properties from given force constants (16 atoms): 5 s on 4 vCPUs (AMD EPYC).", "phonopy, phonon density of states from given force constants (16 atoms): 3 s on 4 vCPUs (AMD EPYC).", "phonopy, phonon dispersion from given force constants (16 atoms): 2 s on 4 vCPUs (AMD EPYC).", "Together these used 7.2 vCPU-hours."]}}